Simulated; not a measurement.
{"formula": "CuRu2O6", "space_group": "P4_2/mnm", "property": "electric field gradients and quadrupole couplings", "method": {"name": "r²SCAN+U (U = 3 eV on Cu)", "program": "dft", "known_error": "In our tests on 74 crystals, none a known magnet or with a U, 83 quadrupole couplings lay typically 10% from the measured ones, but small ones can be far off, and in four salts with nearly degenerate d orbitals Fe's Mössbauer splittings were mostly 1.6 to 3 times too large."}, "notes": ["The gradients are for atoms at rest. Vzz is the tensor's principal value of largest size. A coupling is the size of eQVzz/h, for the isotope's tabulated quadrupole moment Q (Stone, IAEA, INDC(NDS)-0833, 2021). A site's number counts its element's sites in the structure's order.", "The remaining notes are on the crystal's structure and ground state.", "r²SCAN+U can choose the wrong magnetic order, or give one to a crystal that really has none."], "caution": "Some of these results are doubtful; see the notes after them.", "values": {"sites": {"Cu": {"Vzz_1e21_V_per_m2": 15.1, "asymmetry": 0.13, "Vzz_axis": "at right angles to c (towards a neighbouring O)", "isotope": "63Cu", "quadrupole_coupling_size_MHz": 80.5, "highest_NQR_line_MHz": 40.4}, "Ru": {"Vzz_1e21_V_per_m2": 7.62, "asymmetry": 0.56, "isotope": "101Ru", "quadrupole_coupling_size_MHz": 84.7, "highest_NQR_line_MHz": 24.1}, "O1": {"Vzz_1e21_V_per_m2": -8.11, "asymmetry": 0.4, "isotope": "17O", "quadrupole_coupling_size_MHz": 5.02, "highest_NQR_line_MHz": 1.46}, "O2": {"Vzz_1e21_V_per_m2": -7.06, "asymmetry": 0.38, "isotope": "17O", "quadrupole_coupling_size_MHz": 4.37, "highest_NQR_line_MHz": 1.28}}}, "structure": {"cell": {"a": 4.506, "c": 9.156}, "sites": [["Cu", "2a", 0, 0, 0], ["Ru", "4e", 0, 0, 0.3323], ["O", "4f", 0.3067, 0.3067, 0], ["O", "8j", 0.2959, 0.2959, 0.3234]], "relaxed_in": "r²SCAN+U (U = 3 eV on Cu)", "starting_structure": "a guess, made by putting other elements into another crystal's structure, and relaxing or resizing it with learned potentials"}, "ground_state": {"method": "r²SCAN+U", "program": "dft", "energy_above_hull_meV_per_atom": 1, "magnetic_order": "ferrimagnetic"}, "notes_on_the_results": {"notes": ["Among the atoms of Cu, Vzz lies along 2 different directions.", "By Löwdin's projections, Cu's d orbitals hold 9.29 electrons, and dxy + dx²−y² − (dxz + dyz)/2 − dz² is +0.49, with z along the axis of Vzz. These counts move charge from anions to cations, so they compare only between sites with like neighbours, and to about 0.03 electron. A positive imbalance makes Vzz more positive, but uneven p orbitals, which aren't counted, often outweigh it.", "At Ru, O1 and O2, a coarser mesh of k-points may change the gradient by up to a quarter, or by 0.04 × 10²¹ V/m² where it is small.", "The gradients are those of the magnetic state, whose order, uneven filling of the orbitals or slight distortion can give a site a gradient or an asymmetry that the structure's symmetry forbids. Where it makes a site's atoms differ, the largest is given. Vzz runs from +6.9 to +15.1 at Cu, from −2.34 to +7.62 at Ru, from −8.11 to −6.69 at O1 and from −7.06 to −6.32 at O2. An NQR line leaves out the hyperfine field of that order, which would split it.", "The remaining notes are on the crystal's structure and ground state.", "In its magnetic order, a distortion strains the crystal by up to 0.3% and shifts atoms by up to 0.03 Å, which is averaged out in the structure that is given.", "The electrons with a U may settle in several states, and this is the lowest that a search found in this cell.", "The crystal comes out as a metal with its U, which suits insulators: a U favours moments, and an order of charges or orbitals that would open a gap can be missed.", "The ground state leaves out spin–orbit coupling, which is strong on Ru, and can change or remove the moments, and with them the order and any gap."]}, "run_times": {"this_property": ["r²SCAN+U single point with electric field gradients, 2 runs (18 atoms, spin-polarised): 36 s (486 k-points) and 64 s (980 k-points) on 16 vCPUs (AMD EPYC).", "r²SCAN+U single point (18 atoms, 486 k-points, spin-polarised): 54 s on 16 vCPUs (AMD EPYC).", "Together these used 41 vCPU-minutes."]}}